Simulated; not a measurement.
{"series": "added H (3/4 for each (1×1) cell), on bare fcc (100) faces of the class: metal", "what_changes": "the material, and with it the slab's cell and thickness", "about": "These values are gathered from the members' own records, and the series may have further members that aren't given here. A pair of members is compared in the methods that have both. The methods disagree on it if two put it in opposite orders, each by more than any stated margin, and it's otherwise too close to tell if one is within that margin. Signs are counted likewise. A percentage is null where the mean size is within the margin. Agreement between methods doesn't show that they're right.", "quantities": [{"quantity": "the mean energy of 1/2 H₂(g) → H(surface), in eV", "methods_and_checks": [{"for": ["bare Ag(100), at 9.0 per nm²", "bare Al(100), at 9.4 per nm²", "bare Au(100), at 8.9 per nm²", "bare Cu(100), at 11.8 per nm²", "bare Ir(100), at 10.2 per nm²", "bare Pd(100), at 9.9 per nm²", "bare Rh(100), at 10.5 per nm²"], "about": "r²SCAN+rVV10, on the lowest structures that a search on learned potentials and DFT's relaxations found. A mean or a change counts from the starting surface. RPBE and rev-vdW-DF2 are single points on the r²SCAN+rVV10 structures and lattice, and of those only rev-vdW-DF2 has dispersion. The cell keeps the untreated lattice, so a modified layer can be strained. Energies have no zero-point, thermal or spin–orbit terms, and none is a barrier. Against measurements, r²SCAN+rVV10 overbound atoms on metals by a mean 12% of their bonds (28% for halogens), where RPBE erred by 5%, and its shifts of levels were off by 38%. Both missed our marks."}, {"for": ["bare Ni(100), at 12.5 per nm²"], "about": "r²SCAN+rVV10, on the lowest structures that a search on learned potentials and DFT's relaxations found. A mean or a change counts from the starting surface. The cell keeps the untreated lattice, so a modified layer can be strained. Energies have no zero-point, thermal or spin–orbit terms, and none is a barrier. Against measurements, r²SCAN+rVV10 overbound atoms on metals by a mean 12% of their bonds (28% for halogens), where RPBE erred by 5%, and its shifts of levels were off by 38%. Both missed our marks."}], "members": [{"member": "bare Ag(100), at 9.0 per nm²", "note": "The added atoms lie on the surface, and break none of its back bonds.", "r²SCAN+rVV10": 0.18, "RPBE": 0.36, "rev-vdW-DF2": 0.26}, {"member": "bare Al(100), at 9.4 per nm²", "note": "The added atoms lie on the surface, and break none of its back bonds.", "r²SCAN+rVV10": -0.05, "RPBE": 0.14, "rev-vdW-DF2": 0.02}, {"member": "bare Au(100), at 8.9 per nm²", "note": "The added atoms lie on the surface, and break none of its back bonds.", "r²SCAN+rVV10": 0.03, "RPBE": 0.27, "rev-vdW-DF2": 0.11}, {"member": "bare Cu(100), at 11.8 per nm²", "note": "The added atoms lie on the surface, and break none of its back bonds.", "r²SCAN+rVV10": -0.24, "RPBE": -0.02, "rev-vdW-DF2": -0.12}, {"member": "bare Ir(100), at 10.2 per nm²", "note": "The added atoms lie on the surface, and break none of its back bonds.", "r²SCAN+rVV10": -0.82, "RPBE": -0.52, "rev-vdW-DF2": -0.66}, {"member": "bare Ni(100), at 12.5 per nm²", "note": "The added atoms lie on the surface, and break none of its back bonds. Its own record lists a doubt.", "r²SCAN+rVV10": -0.61, "RPBE": -0.37, "rev-vdW-DF2": -0.53}, {"member": "bare Pd(100), at 9.9 per nm²", "note": "The added atoms lie on the surface, and break none of its back bonds. Its own record lists a doubt.", "r²SCAN+rVV10": -0.57, "RPBE": -0.32, "rev-vdW-DF2": -0.47}, {"member": "bare Rh(100), at 10.5 per nm²", "note": "The added atoms lie on the surface, and break none of its back bonds. Its own record lists a doubt.", "r²SCAN+rVV10": -0.63, "RPBE": -0.34, "rev-vdW-DF2": -0.5}], "agreement": {"margin": 0.03, "RPBE against r²SCAN+rVV10": {"on_each_member's_sign": {"agree": 5, "disagree": 1, "too_close_to_tell": 2}, "on_each_pair's_order": {"agree": 26, "disagree": 0, "too_close_to_tell": 2}, "mean_difference": 0.239, "mean_absolute_difference_as_percent_of_the_mean_size": 61.0, "mean_absolute_difference_in_changes_between_members_as_percent_of_their_mean_size": 11.6}, "rev-vdW-DF2 against r²SCAN+rVV10": {"on_each_member's_sign": {"agree": 6, "disagree": 0, "too_close_to_tell": 2}, "on_each_pair's_order": {"agree": 26, "disagree": 0, "too_close_to_tell": 2}, "mean_difference": 0.102, "mean_absolute_difference_as_percent_of_the_mean_size": 26.2, "mean_absolute_difference_in_changes_between_members_as_percent_of_their_mean_size": 8.3}}}, {"quantity": "the change of the work function, in eV", "methods_and_checks": [{"for": ["bare Ag(100), at 9.0 per nm²", "bare Al(100), at 9.4 per nm²", "bare Au(100), at 8.9 per nm²", "bare Cu(100), at 11.8 per nm²", "bare Ir(100), at 10.2 per nm²", "bare Pd(100), at 9.9 per nm²", "bare Rh(100), at 10.5 per nm²"], "about": "r²SCAN+rVV10, on the lowest structures that a search on learned potentials and DFT's relaxations found. A mean or a change counts from the starting surface. RPBE and rev-vdW-DF2 are single points on the r²SCAN+rVV10 structures and lattice, and of those only rev-vdW-DF2 has dispersion. The cell keeps the untreated lattice, so a modified layer can be strained. Energies have no zero-point, thermal or spin–orbit terms, and none is a barrier. Against measurements, r²SCAN+rVV10 overbound atoms on metals by a mean 12% of their bonds (28% for halogens), where RPBE erred by 5%, and its shifts of levels were off by 38%. Both missed our marks."}, {"for": ["bare Ni(100), at 12.5 per nm²"], "about": "r²SCAN+rVV10, on the lowest structures that a search on learned potentials and DFT's relaxations found. A mean or a change counts from the starting surface. The cell keeps the untreated lattice, so a modified layer can be strained. Energies have no zero-point, thermal or spin–orbit terms, and none is a barrier. Against measurements, r²SCAN+rVV10 overbound atoms on metals by a mean 12% of their bonds (28% for halogens), where RPBE erred by 5%, and its shifts of levels were off by 38%. Both missed our marks."}], "members": [{"member": "bare Ag(100), at 9.0 per nm²", "r²SCAN+rVV10": 0.31, "RPBE": 0.31, "rev-vdW-DF2": 0.25}, {"member": "bare Al(100), at 9.4 per nm²", "r²SCAN+rVV10": -0.13, "RPBE": -0.1, "rev-vdW-DF2": -0.08}, {"member": "bare Au(100), at 8.9 per nm²", "r²SCAN+rVV10": 0.06, "RPBE": 0.06, "rev-vdW-DF2": -0.02}, {"member": "bare Cu(100), at 11.8 per nm²", "r²SCAN+rVV10": 0.19, "RPBE": 0.19, "rev-vdW-DF2": 0.15}, {"member": "bare Ir(100), at 10.2 per nm²", "r²SCAN+rVV10": -0.09, "RPBE": -0.05, "rev-vdW-DF2": -0.12}, {"member": "bare Ni(100), at 12.5 per nm²", "note": "Its own record lists a doubt.", "r²SCAN+rVV10": 0.04, "RPBE": 0.09, "rev-vdW-DF2": 0.09}, {"member": "bare Pd(100), at 9.9 per nm²", "note": "Its own record lists a doubt.", "r²SCAN+rVV10": 0.19, "RPBE": 0.14, "rev-vdW-DF2": 0.12}, {"member": "bare Rh(100), at 10.5 per nm²", "note": "Its own record lists a doubt.", "r²SCAN+rVV10": 0.44, "RPBE": 0.44, "rev-vdW-DF2": 0.34}], "agreement": {"margin": 0.03, "RPBE against r²SCAN+rVV10": {"on_each_member's_sign": {"agree": 8, "disagree": 0}, "on_each_pair's_order": {"agree": 26, "disagree": 0, "too_close_to_tell": 2}, "mean_difference": 0.00875, "mean_absolute_difference_as_percent_of_the_mean_size": 11.7, "mean_absolute_difference_in_changes_between_members_as_percent_of_their_mean_size": 15.1}, "rev-vdW-DF2 against r²SCAN+rVV10": {"on_each_member's_sign": {"agree": 7, "disagree": 0, "too_close_to_tell": 1}, "on_each_pair's_order": {"agree": 24, "disagree": 1, "too_close_to_tell": 3}, "mean_difference": -0.035, "mean_absolute_difference_as_percent_of_the_mean_size": 33.1, "mean_absolute_difference_in_changes_between_members_as_percent_of_their_mean_size": 28.0}}}]}